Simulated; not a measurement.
{"property": "migration barrier of a dopant or an impurity", "host": "MgO", "host_structure": "rock-salt", "guest": "C", "defect": "interstitial C", "charge": 0, "unpaired_electrons": 2, "choice_of_charge": "A rough first look in r²SCAN tried the charges +4, +2, 0 and −2. This one was taken as the lowest of those over part of the gap. It needn't be the stable one at a given Fermi level.", "definition": "The highest point of the lowest path that was found on which the guest can travel without end in at least one direction, counted from the defect's lowest form (a form is a relaxed local minimum), at a fixed charge and spin. As for diffusion in equilibrium, the path needn't pass through that form, though a guest that starts there has to get out of it first. The guest may take a host atom's site while that atom stays beside it (within 3.3 Å for the lowest form, unless the path has a lower one, and about 4.7 Å on the way, or 0.3 Å more in the larger cell). It leaves out the energy to form the defect, and any trapping at others.", "method": "Plane-wave PAW DFT in our DFT code, on the host's r²SCAN lattice, with the supercell fixed and all atoms free. Forms were relaxed from many starts and joined by climbing-image elastic bands, in r²SCAN at 420 eV, in 128 sites with one mean-value k-point. The search then went on from its low forms and hops in 250 sites with the Γ point. In all it took 71 relaxations and 42 bands in r²SCAN. r²SCAN's barrier is from single points on the deciding structures, at 520 eV with one mean-value k-point. HSE06's adds to each of those the change from r²SCAN to HSE06 in the 128-site cell, where both relaxed the forms and the bands. HSE06 had no search of its own. The number of unpaired electrons was held, and a path on which it changes could be lower. There is no zero-point, thermal, spin–orbit or added dispersion term.", "known_errors": "Against measured barriers of interstitials, r²SCAN missed 13 in covalent semiconductors, mostly silicon, by 0.11 eV on average (at worst 0.75 too low); 5 of H, Li and He in TiO₂, SnO₂ and In₂O₃ by 0.42 eV on average (at worst 1.15 too low); and 10 loosely measured ones, most in nitrides, by 0.43 eV on average (at worst 1.15 too low). HSE06 did about as well. None was of a halogen or in HfO₂, ZrO₂ or Al₂O₃, and a measured barrier can include trapping or be along a harder direction. The search can miss a lower form or path. A second one, with other random starts and twice the effort, moved 3 of 97 barriers by over 0.1 eV. VASP, on the same structures, came within 0.02 eV of 18 r²SCAN barriers of closed-shell defects in hosts with a gap, on average, and 0.11 at worst.", "migration_barrier_eV": {"r2SCAN": 2.91, "HSE06": 3.12}, "r2SCAN_barrier_is_for_travel": "in all three dimensions", "directions": {"about": "These are r²SCAN's as relaxed, and those by extent count from form A. Directions and planes are in the conventional cell, and stand for their equivalents, which together may span more dimensions than one path does. All but the lowest had a lighter search, and so are upper bounds.", "r2SCAN_barriers_by_extent_of_travel_eV": {"in all three dimensions": 2.9}}, "path": {"about": "Structures and energies here are r²SCAN's as relaxed, before the final single points, and energies count from form A. A letter stands for all of a form's copies by symmetry, and a hop may be taken either way. Up to five of the lowest forms are listed, with those on the path. Other atoms than those named may lie well off their sites.", "forms": {"A": {"r2SCAN_energy_eV": 0.0, "is": "C 0.4 Å from a site of O, with a displaced O atom 1.3 Å from it. Nearest to the guest are 1 O at 1.29 Å and 3 Mg at 2.06 Å."}}, "hops": [{"hop": 1, "between": ["A", "A"], "largest_moves": "C by 2.3 Å", "r2SCAN_energies_along_it_eV": [0.0, 0.61, 2.9, 1.08, 0.22, 0.0], "is_the_highest": true, "its_moments_or_occupations_change_on_the_way": true}], "a_sequence_of_hops_that_repeats": [1], "at_the_highest_saddle": "Nearest to the guest are 2 O at 1.83 Å and 2 Mg at 1.91 to 1.98 Å."}, "r2SCAN_as_relaxed_by_sites_in_the_supercell_eV": {"128": 2.88, "250": 2.9, "128, for the larger cell's form and saddle": 2.94}, "structures": {"about": "The cells are the host's r²SCAN ones. The atoms are those within 4.5 Å of the guest, in Å from it, as r²SCAN relaxed them. The saddle needn't lie beside the lowest form.", "space_group": "Fm-3m (225)", "conventional_cell_ang": [[4.204, 0.0, 0.0], [0.0, 4.204, 0.0], [0.0, 0.0, 4.204]], "supercell_ang": [[0.0, 10.511, 10.511], [10.511, 0.0, 10.511], [10.511, 10.511, 0.0]], "lowest_form": ["C 0.00 0.00 0.00", "O 0.74 -0.75 0.74", "Mg 0.21 2.04 0.21", "Mg 0.21 -0.21 -2.04", "Mg -2.04 -0.21 0.21", "Mg 2.52 -0.25 0.24", "Mg 0.24 -0.25 2.52", "Mg 0.24 -2.53 0.24", "O 0.23 1.93 -1.94", "O -1.94 1.93 0.23", "O -1.94 -0.23 -1.94", "O 2.35 1.86 0.24", "O 0.24 1.86 2.35", "O 2.35 -0.25 -1.86", "O -1.86 -0.25 2.35", "O 0.24 -2.36 -1.86", "O -1.86 -2.36 0.24", "Mg -1.88 1.87 -1.88", "O 2.44 -0.24 2.44", "O 2.44 -2.45 0.23", "O 0.23 -2.45 2.44", "Mg 2.33 1.86 -1.86", "Mg -1.86 1.86 2.33", "Mg -1.86 -2.33 -1.86", "Mg 2.35 1.84 2.35", "Mg 2.35 -2.36 -1.85", "Mg -1.85 -2.36 2.35", "O 0.24 4.01 0.24", "O 0.24 -0.24 -4.01", "O -4.01 -0.24 0.24", "Mg 2.35 -2.35 2.35", "Mg 0.24 3.99 -1.89", "Mg -1.89 3.99 0.24", "Mg 0.24 1.89 -3.99", "Mg -3.99 1.89 0.24", "Mg -1.89 -0.24 -3.99", "Mg -3.99 -0.24 -1.89"], "highest_saddle": ["C 0.00 0.00 0.00", "O 0.00 1.17 -1.40", "O 0.00 -1.40 1.17", "Mg 0.00 1.35 1.35", "Mg 0.00 -1.40 -1.40", "Mg -2.04 0.98 -1.10", "Mg 2.04 -1.10 0.98", "Mg -2.04 -1.10 0.98", "Mg 2.04 0.98 -1.10", "O -2.14 1.07 1.07", "O 2.14 1.07 1.07", "O -2.10 -1.17 -1.17", "O 2.10 -1.17 -1.17", "Mg 0.00 -1.15 3.16", "Mg 0.00 3.16 -1.15", "O 0.00 1.02 3.21", "O 0.00 3.21 1.02", "Mg 0.00 -3.33 1.00", "Mg 0.00 1.00 -3.33", "O 0.00 -3.32 -1.16", "O 0.00 -1.16 -3.32", "O -2.10 -1.11 3.11", "O -2.10 3.11 -1.11", "O 2.10 -1.11 3.11", "O 2.10 3.11 -1.11", "Mg -2.14 1.00 3.14", "Mg -2.14 3.14 1.00", "Mg 2.14 1.00 3.14", "Mg 2.14 3.14 1.00", "O 2.11 -3.25 0.98", "O -2.11 0.98 -3.25", "O -2.11 -3.25 0.98", "O 2.11 0.98 -3.25", "Mg -2.13 -3.26 -1.12", "Mg -2.13 -1.12 -3.26", "Mg 2.13 -3.26 -1.12", "Mg 2.13 -1.12 -3.26", "Mg -4.19 1.00 1.00", "Mg 4.19 1.00 1.00", "O -4.17 -1.11 0.98", "O -4.17 0.98 -1.11", "O 4.17 -1.11 0.98", "O 4.17 0.98 -1.11", "Mg -4.19 -1.12 -1.12", "Mg 4.19 -1.12 -1.12"]}, "warnings_in_any_run_including_those_set_aside": {"cutoff_below_recommended": "The cutoff of 420 eV is below the recommended 500 eV.", "neb_electronic_states": "The barrier may be based on energies from two different electronic states."}, "run_times": ["a first look at one charge, with several r²SCAN relaxations side by side, in our DFT code (129 atoms): 372 s on 16 vCPUs (Intel Xeon).", "a stretch of the search, which is many r²SCAN relaxations and elastic bands, in our DFT code, 4 runs (129 to 251 atoms): 1,768 to 6,240 s each on 16 vCPUs (AMD EPYC).", "r²SCAN single point, in our DFT code, 2 runs (129 atoms): 24 to 35 s each on 16 vCPUs (AMD EPYC).", "r²SCAN single point, at the higher cutoff and on the finer mesh, in our DFT code, 2 runs (251 atoms): 111 to 117 s each on 16 vCPUs (AMD EPYC).", "relaxations in r²SCAN and then in HSE06, in our DFT code (129 atoms): 290 s on 16 vCPUs (AMD EPYC).", "elastic bands in r²SCAN and then in HSE06, with their ends' relaxations, in our DFT code (129 atoms): 1,211 s on 16 vCPUs (AMD EPYC).", "HSE06 single point, in our DFT code (129 atoms): 230 s on 16 vCPUs (AMD EPYC)."]}